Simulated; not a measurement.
{"formula": "CuMo3O10·H2O", "space_group": "Pnma", "property": "effective masses", "method": {"name": "r²SCAN without spin–orbit coupling or phonons, as the bare bands' conductivity masses, averaged over each edge's carriers at 300 K", "program": "The DFT code and BoltzTraP2 26.3.1"}, "notes": ["A carrier's mass is the harmonic mean over directions.", "The distance to the next band is the least at one k-point, among the states within 0.1 eV of the edge.", "The moments are held in their order, which a real crystal may have lost at 300 K. Another order, even of nearly the same energy, can halve or double a heavy mass.", "Values are capped at 50 mₑ. A heavier mass is only rough, and the interpolation's noise can make it far too light.", "Coordinates of k are in the reciprocal axes of the conventional cell.", "The remaining notes are on the crystal's structure and ground state.", "r²SCAN can choose the wrong magnetic order, or give one to a crystal that really has none."], "caution": "Some of these results are doubtful; see the notes after them.", "values": {"electron_mass_mₑ": 6.3, "electron_masses_by_direction_mₑ": {"along a": 3.8, "along b": 5.5, "along c": 36}, "electron_density_of_states_mass_mₑ": 7.0, "effective_density_of_conduction_states_at_300_K_per_cm3": 4.7e+20, "conduction_bottom_at": "zone-boundary point k = (0.5, 0.5, 0.5)", "distance_to_the_next_conduction_band_of_its_spin_eV": 0.0, "hole_mass_mₑ": 2.6, "hole_masses_by_direction_mₑ": {"along a": 1.3, "along b": 2.8, "along c": "over 50"}, "hole_density_of_states_mass_mₑ": 5.2, "effective_density_of_valence_states_at_300_K_per_cm3": 3e+20, "valence_top_at": "zone-boundary point k = (0.5, 0.5, 0.5)", "distance_to_the_next_valence_band_of_its_spin_eV": 0.0}, "structure": {"cell": {"a": 9.06, "b": 7.676, "c": 11.988}, "sites": [["Cu", "4c", 0.0481, 0.25, 0.0784], ["Mo", "4c", 0.1425, 0.25, 0.375], ["Mo", "8d", 0.1409, 0.0031, 0.6019], ["O", "4c", 0.0224, 0.25, 0.9161], ["O", "4c", 0.1023, 0.25, 0.2328], ["O", "4c", 0.13, 0.25, 0.5606], ["O", "4c", 0.3332, 0.25, 0.3898], ["O", "4c", 0.4023, 0.25, 0.098], ["O", "8d", 0.0908, 0.0178, 0.4153], ["O", "8d", 0.1413, 0.0398, 0.7413], ["O", "8d", 0.1763, 0.0397, 0.0656], ["H", "8d", 0.0648, 0.15, 0.8774]], "relaxed_in": "r²SCAN", "starting_structure": "a calculated one from the Materials Cloud three-dimensional crystals database, as copied in the data set Massive Atomic Diversity"}, "ground_state": {"method": "r²SCAN", "program": "dft", "energy_above_hull_meV_per_atom": 35, "magnetic_order": "antiferromagnetic"}, "notes_on_the_results": {"notes": ["Two bands of one spin meet at the conduction bottom, to within 5 meV.", "Holes, whose edge lies at the zone-boundary point k = (0.5, 0.5, 0.5): 1.27 mₑ along a, 2.76 along b and 3400 along c, with a harmonic mean of 2.61. Their density-of-states mass, with all bands and valleys, is 5.23 mₑ. Two bands of one spin meet at the edge, to within 5 meV.", "The gap of these bands, 1.31 eV, is well under HSE06's, 3.56, but HSE06 can overstate the gaps of such compounds, so either may be the nearer.", "The remaining notes are on the crystal's structure and ground state.", "Without a U, the gap in r²SCAN of a compound with moments on an open d shell can be several times too narrow."], "on_the_method": {"known_error": "We have no test on magnets or on bands as narrow as its electrons', whose masses depend strongly on the functional, and whose real carriers often hop as small polarons."}}, "run_times": {"this_property": ["r²SCAN single point with band energies, 9 runs (68 atoms, 48 k-points, spin-polarised): from 70 s (bands at 2 k-points) to 9.4 min (bands at 160 k-points) on 16 vCPUs (Intel Xeon), summing to 47 min.", "BoltzTraP2, band interpolation and Boltzmann transport (68 atoms, 16 bands, 425 irreducible k-points): 5 s on 4 vCPUs (AMD EPYC).", "Together these used 13 vCPU-hours."]}}